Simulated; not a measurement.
{"formula": "CdTiO3", "space_group": "R-3", "property": "electric field gradients and quadrupole couplings", "method": {"name": "r²SCAN", "program": "dft", "known_error": "In our tests on 74 crystals, 83 quadrupole couplings of various elements lay typically 10% from the measured ones, and within 25% four times in five, though small ones can be far off."}, "notes": ["The gradients are for atoms at rest. Vzz is the tensor's principal value of largest size. A coupling is the size of eQVzz/h, for the isotope's tabulated quadrupole moment Q (Stone, IAEA, INDC(NDS)-0833, 2021).", "The remaining notes are on the crystal's structure and ground state.", "In a wide-gap oxide of Ti, V, Nb, Ta, Mo or W, the gap in r²SCAN is typically 0 to 15% below the measured edge of absorption, by our tests."], "caution": "Some of these results are doubtful; see the notes after them.", "structure": {"cell": {"a": 5.247, "c": 14.866}, "sites": [["Cd", "6c", 0, 0, 0.1368], ["Ti", "6c", 0, 0, 0.3505], ["O", "18f", 0.0112, 0.3896, 0.9259]], "relaxed_in": "r²SCAN", "starting_structure": "a calculated one from the Materials Project"}, "values": {"sites": {"Cd": {"Vzz_1e21_V_per_m2": 2.29, "asymmetry": 0.0}, "Ti": {"Vzz_1e21_V_per_m2": 2.16, "asymmetry": 0.0, "Vzz_axis": "along c", "isotope": "49Ti", "quadrupole_coupling_size_MHz": 12.9, "highest_NQR_line_MHz": 2.76}, "O": {"Vzz_1e21_V_per_m2": 2.47, "asymmetry": 0.89, "isotope": "17O", "quadrupole_coupling_size_MHz": 1.53, "highest_NQR_line_MHz": 0.411}}}, "ground_state": {"method": "r²SCAN", "program": "dft", "energy_above_hull_meV_per_atom": 0, "magnetic_order": "none"}, "notes_on_the_results": {"notes": ["Where the asymmetry is near 1, Vzz's sign and axis say little."]}, "run_times": {"this_property": ["r²SCAN single point with electric field gradients (10 atoms, 7×7×7 k-mesh): 9 s on 4 vCPUs (AMD EPYC)."]}}